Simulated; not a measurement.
{"formula": "PuTe2Se", "space_group": "Cmcm", "property": "band gap", "method": {"name": "HSE06, without phonons or spin–orbit coupling", "program": "dft", "known_error": "In our tests HSE06 left no gap in two magnets that are measured to have one of about 1 eV or more."}, "notes": ["The calculation keeps the crystal's symmetry, so it could miss a gap that needs orbitals or charges to order, or atoms to pair.", "The remaining notes are on the crystal's structure and ground state.", "A partly filled 5f shell has several states in r²SCAN, and a calculation can end in one that is up to 0.1 eV per atom above the lowest, with another gap and another ranking of the magnetic orders. In our tests, r²SCAN's volumes for metals with moments on plutonium ran from 6% too small to 10% too large.", "The ground state's moments on plutonium are the spins alone, without the orbital moments that spin–orbit coupling brings. The real moments on plutonium, and their order, may be quite different, and in many such metals they vanish.", "DFT can miss strong correlation in the 5f bands of plutonium, so the real states at the Fermi level may be quite different.", "r²SCAN+rVV10 can give a metal moments that are too large, or that the real one lacks, and can choose the wrong order."], "values": {"band_gap_eV": 0.0}, "structure": {"cell": {"a": 4.25, "b": 24.899, "c": 4.28}, "sites": [["Pu", "4c", 0, 0.1786, 0.25], ["Te", "4c", 0, 0.5749, 0.25], ["Te", "4c", 0, 0.9252, 0.25], ["Se", "4c", 0, 0.2967, 0.25]], "relaxed_in": "r²SCAN+rVV10", "starting_structure": "a calculated one from the Alexandria database"}, "ground_state": {"method": "r²SCAN+rVV10", "program": "dft", "energy_above_hull_meV_per_atom": 0, "band_gap_eV": 0.0, "band_gap_with_spin_orbit_eV": 0.0, "magnetic_order": "antiferromagnetic"}, "run_times": {"this_property": ["HSE06 single point with band energies (8 atoms, 100 k-points, bands at 8 k-points, spin-polarised): 15 min on 16 vCPUs (Intel Xeon).", "HSE06 single point with band energies (8 atoms, 100 k-points, bands at 8 k-points, spin-polarised): 5.2 min on 32 vCPUs (Intel Xeon).", "PBEsol+U single point, 3 runs (8 atoms, 20 k-points, spin-polarised): 27 to 34 s each on 4 vCPUs (Intel Xeon), summing to 93 s.", "PBEsol+U search for the lowest filling of the orbitals (8 atoms, 20 k-points, spin-polarised, light settings): 74 s on 4 vCPUs (Intel Xeon).", "Together these used 7.0 vCPU-hours."]}}